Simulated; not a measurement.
{"formula": "Ba3ScIr2O9", "space_group": "P-3m1", "property": "magnetic ordering temperature, exchange couplings and magnons", "method": {"name": "r²SCAN linear response, with a classical Monte Carlo", "program": "The DFT code and UppASD 6.0.2"}, "notes": ["These values belong to the calculated collinear order, which may well not be the real one, and another order would have others.", "The spins are turned slightly, with all the electrons free to relax, and the energy is mapped on E = −Σ J e·e over pairs of unit vectors, so a positive J favours parallel spins.", "The Curie–Weiss temperature is much rougher than an ordering temperature, and can have the wrong sign where couplings compete.", "A coupling's neighbours are the number of such pairs that an atom of its first site has, on average.", "An element's sites are numbered as they come in the structure.", "The values leave out spin–orbit coupling.", "The remaining notes are on the crystal's structure and ground state.", "Without a U, r²SCAN can turn an insulating oxide or halide with moments into a metal.", "The magnetic orders were compared without spin–orbit coupling, which is strong on Ir, and can change which is lowest.", "r²SCAN can give a metal moments that are too large, or that the real one lacks, and can choose the wrong order."], "caution": "Some of these results are doubtful; see the notes after them.", "values": {"curie_temperature_K": 325, "mean_field_temperature_K": 681, "curie_weiss_temperature_K": 681, "model_keeps_the_order": true, "magnon_bandwidth_meV": 594, "spin_wave_stiffness_meV_Å2": 360, "exchange_stiffness_pJ_per_m": 2.2, "mean_spins_with_what_they_induce_μB": {"Ir": 1.5}, "chief_couplings": [{"pair": "Ir–Ir", "distance_Å": 4.04, "neighbours": 3, "J_meV": 64.9}, {"pair": "Ir–Ir", "distance_Å": 5.74, "neighbours": 6, "J_meV": -5.4}, {"pair": "Ir–Ir", "distance_Å": 5.76, "neighbours": 3, "J_meV": 6.2}, {"pair": "Ir–Ir", "distance_Å": 7.02, "neighbours": 2, "J_meV": -2.5}, {"pair": "Ir–Ir", "distance_Å": 7.02, "neighbours": 3, "J_meV": -0.8}, {"pair": "Ir–Ir", "distance_Å": 9.06, "neighbours": 6, "J_meV": 2.1}, {"pair": "Ir–Ir", "distance_Å": 9.06, "neighbours": 12, "J_meV": -0.5}]}, "structure": {"cell": {"a": 5.736, "c": 7.021}, "sites": [["Ba", "1a", 0, 0, 0], ["Ba", "2d", "1/3", "2/3", 0.3333], ["Sc", "1b", 0, 0, 0.5], ["Ir", "2d", "1/3", "2/3", 0.8358], ["O", "3e", 0.5, 0, 0], ["O", "6i", 0.1721, 0.8279, 0.6727]], "relaxed_in": "r²SCAN", "starting_structure": "a calculated one from the Alexandria database"}, "ground_state": {"method": "r²SCAN", "program": "dft", "energy_above_hull_meV_per_atom": 19, "magnetic_order": "ferromagnetic"}, "notes_on_the_results": {"notes": ["An oxide or a halide without a gap is often a false metal, whose couplings can be far from the real crystal's.", "In this calculation it is a metal. The moment on O1 (0.22 μB) counts as induced, and not as a spin. Induced moments are by Hirshfeld's partitioning.", "All of one atom's couplings add up to: Ir +176 meV. The model fades them out between 12 and 24 Å, and each sum is of the faded ones, though the chief couplings are given whole.", "In the model this order is stable against every small turn, so no spiral, canting or other order lies lower.", "The magnons are from linear spin-wave theory without anisotropy. Their stiffness is the geometric mean of three principal values that run from 200 to 490 meV Å². The higher magnons would be broadened by the electrons' spin flips.", "The response is on a k-mesh of 525 points, with a smearing of 0.1 eV.", "A metal's distant couplings converge slowly. In our test on 142 metals of up to 16 atoms, by the force theorem, a k-mesh 1.5 times as fine, with the couplings faded out by 36 Å, changed the mean-field temperature by a median 1%. It changed those stiffnesses and magnon speeds that we would give as values by a median 3%, and one in ten by over 14%, and it reversed the order's stability against small turns in 9 of the metals.", "The remaining notes are on the crystal's structure and ground state.", "The Ir ions lie on a symmetry axis and, by a rough count from the net moment, may have their d level partly filled, and no run started from a Jahn–Teller distortion that alternates from ion to ion. So r²SCAN could have missed a gap that needs such a distortion, or an order of the orbitals or charges."]}, "run_times": {"this_property": ["r²SCAN single point (15 atoms, 100 k-points, spin-polarised, light settings): 15 s on 4 vCPUs (AMD EPYC).", "r²SCAN single point with exchange couplings (15 atoms, 525 k-points, spin-polarised): 10 min on 8 vCPUs (Intel Xeon).", "UppASD, classical Heisenberg Monte Carlo temperature scan with the model's ground state and spin waves (2 spins and 594 couplings per cell, supercells of some thousands of spins): 3.9 min on 2 vCPUs (AMD EPYC).", "Together these used 89 vCPU-minutes."]}}